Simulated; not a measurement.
{"formula": "Ru2MnAl", "space_group": "P4/mmm", "property": "plasma frequency and Fermi velocity", "method": {"name": "r²SCAN", "program": "The DFT code and BoltzTraP2 26.3.1", "known_error": "In our tests on 28 metals, its plasma frequencies missed the measured ones by 13% in the median and were mostly too high, most of all in the magnets Fe and FeSn, at 1.7 and 2.6 times the measured."}, "notes": ["BoltzTraP2 interpolated the bands from 1183 irreducible k-points. The sums over the Fermi surface are at 300 K, without spin–orbit coupling. The plasma frequency is Drude's, unscreened. All electrons are taken to have one mean free path λ, which isn't calculated. Correlations that make electrons heavier are left out.", "These are the figures of the magnetic order that is given, and can change much with that order.", "The remaining notes are on the crystal's structure and ground state.", "r²SCAN can give a metal moments that are too large, or that the real one lacks, and can choose the wrong order."], "values": {"plasma_frequency_eV": 4.79, "rms_fermi_velocity_1e5_m_per_s": 4.39, "resistivity_times_mean_free_path_1e-16_ohm_m2": 9.88, "lowest_plasma_frequency_eV": 4.57, "highest_plasma_frequency_eV": 5.2, "resistivity_times_mean_free_path_along_best_axis_1e-16_ohm_m2": 8.86, "resistivity_times_mean_free_path_along_worst_axis_1e-16_ohm_m2": 10.5}, "structure": {"cell": {"a": 4.222, "c": 2.973}, "sites": [["Ru", "2e", 0, 0.5, 0.5], ["Mn", "1a", 0, 0, 0], ["Al", "1c", 0.5, 0.5, 0]], "relaxed_in": "r²SCAN", "starting_structure": "a calculated one from the Open Quantum Materials Database"}, "ground_state": {"method": "r²SCAN", "program": "dft", "energy_above_hull_meV_per_atom": 24, "magnetic_order": "antiferromagnetic"}, "notes_on_the_results": {"notes": ["The plasma frequency is 4.57 eV in the ab plane and 5.20 along c, with a root mean square of 4.79. On their own k-mesh, these sums have 0.60 states per eV and atom at the Fermi level.", "The resistivity times λ is 10.5 × 10⁻¹⁶ Ω m² in the ab plane and 8.86 along c, with a harmonic mean of 9.88.", "The remaining notes are on the crystal's structure and ground state.", "The crystal lies 24 meV per atom above another structure of this formula, one from the Materials Project in space group Fm-3m."]}, "run_times": {"this_property": ["r²SCAN single point with band energies, 8 runs (8 atoms, 2,048 k-points, spin-polarised): from 22 s (bands at 75 k-points) to 65 s (bands at 320 k-points) on 16 vCPUs (Intel Xeon), summing to 4.8 min.", "BoltzTraP2, band interpolation and Boltzmann transport, 4 runs (8 atoms): from 9 s (18 bands, 75 irreducible k-points) to 25 s (20 bands, 1,183 irreducible k-points) on 4 vCPUs (AMD EPYC), summing to 61 s.", "Together these used 81 vCPU-minutes."]}}